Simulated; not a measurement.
{"formula": "Rb2HgNpBr6", "space_group": "R3", "property": "magnetic ground state among collinear orders", "method": {"name": "r²SCAN+U (U = 1 eV on Np)", "program": "dft", "known_error": "Our tests don't give its error for the magnetic order of a compound of Np or Pu, and it can choose the wrong order, or give one to a crystal that really has none."}, "notes": ["The moments are spins alone, and a site's is that within a sphere whose radius is about 0.4 of its atom's shortest bond.", "A label such as Br1 counts that element's sites, in the structure's order.", "The values with spin–orbit coupling rest on a further run, with no atom moved and the spins started along c. All the others leave it out. A small change in an actinide's spin doesn't show that the coupling matters little.", "The moments on neptunium are the spins alone, without the orbital moment, which opposes the spin and is usually as large or larger. The real moments on neptunium, and their order, may be quite different, or they may vanish."], "caution": "Some of these results are doubtful; see the notes after them.", "structure": {"cell": {"a": 8.439, "c": 22.068}, "sites": [["Rb", "3a", 0, 0, 0], ["Rb", "3a", 0, 0, 0.4742], ["Hg", "3a", 0, 0, 0.1785], ["Np", "3a", 0, 0, 0.6741], ["Br", "9b", -0.0005, 0.7346, 0.5995], ["Br", "9b", 0.0122, 0.2768, 0.7458]], "relaxed_in": "r²SCAN+U (U = 1 eV on Np)", "starting_structure": "a calculated one from the Alexandria database"}, "values": {"magnetic_order": "ferromagnetic", "kind_of_order_is_decided_in_this_method": false, "net_moment_μB_per_formula_unit": 3.0, "magnetisation_T": 0.077, "site_moments_μB": {"Np": 3.0, "Br1": -0.03}, "with_spin_orbit": {"sizes_of_spin_moments_μB": {"Np": 2.85}, "net_spin_moment_μB_per_formula_unit": 2.88}, "without_it_on_the_same_k_points": {"sizes_of_spin_moments_μB": {"Np": 3.0}, "net_spin_moment_μB_per_formula_unit": 3.0}, "list_of_orders": [{"order": "spins opposed in 2/3 of the Np–Np pairs at 8.44 Å and 1/3 at 8.82 Å", "energy_meV_per_magnetic_atom": -1.2}, {"order": "spins opposed in none of the Np–Np pairs at 8.44 Å and all at 8.82 Å", "energy_meV_per_magnetic_atom": -1.2}, {"order": "spins opposed in 2/3 of the Np–Np pairs at 8.44 Å and 2/3 at 8.82 Å", "energy_meV_per_magnetic_atom": -1.0}, {"order": "parallel spins", "energy_meV_per_magnetic_atom": 0}]}, "ground_state": {"method": "r²SCAN+U", "program": "dft", "energy_above_hull_meV_per_atom": 120}, "notes_on_the_results": {"notes": ["By their coarse meshes of k-points, the list's energies can be several meV off.", "The magnetic order is undecided, since the lowest states are too close to rank with confidence. One of them has opposed spins and no net moment, and the values are for another. The spins lie 8.4 Å or more apart and hardly couple, so they would be paramagnetic at all but the lowest temperatures.", "No state is clearly lower than this one, of those found from four collinear starts. The list's distances and energies, per Np, are from rougher runs with fewer k-points, on the structure relaxed from parallel spins. With the full k-points, and relaxed only where that promised a gain, the best other state lies 0.3 meV per Np lower. That is so slight that parallel spins are shown by convention.", "The electrons with a U may settle in several states, and this is the lowest that a search found in this cell."]}}